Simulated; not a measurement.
{"formula": "Ti2Cu", "space_group": "I4/mmm", "property": "plasma frequency and Fermi velocity", "method": {"name": "r²SCAN", "program": "The DFT code and BoltzTraP2 26.3.1", "known_error": "In our tests on 28 metals, its plasma frequencies missed the measured ones by 13% in the median and were mostly too high, most of all in the magnets Fe and FeSn, at 1.7 and 2.6 times the measured."}, "notes": ["BoltzTraP2 interpolated the bands from 387 irreducible k-points. The sums over the Fermi surface are at 300 K, without spin–orbit coupling. The plasma frequency is Drude's, unscreened. All electrons are taken to have one mean free path λ, which isn't calculated. Correlations that make electrons heavier are left out."], "values": {"plasma_frequency_eV": 3.5, "rms_fermi_velocity_1e5_m_per_s": 3.95, "resistivity_times_mean_free_path_1e-16_ohm_m2": 17.1, "lowest_plasma_frequency_eV": 3.13, "highest_plasma_frequency_eV": 3.67, "resistivity_times_mean_free_path_along_best_axis_1e-16_ohm_m2": 15.2, "resistivity_times_mean_free_path_along_worst_axis_1e-16_ohm_m2": 22.9}, "structure": {"cell": {"a": 2.922, "c": 10.681}, "sites": [["Ti", "4e", 0, 0, 0.3387], ["Cu", "2a", 0, 0, 0]], "relaxed_in": "r²SCAN", "starting_structure": "a calculated one from the Materials Project"}, "ground_state": {"method": "r²SCAN", "program": "dft", "energy_above_hull_meV_per_atom": 0, "magnetic_order": "none"}, "notes_on_the_results": {"notes": ["The plasma frequency is 3.67 eV in the ab plane and 3.13 along c, with a root mean square of 3.50.", "The resistivity times λ is 15.2 × 10⁻¹⁶ Ω m² in the ab plane and 22.9 along c, with a harmonic mean of 17.1."]}, "run_times": {"this_property": ["r²SCAN single point with band energies, 3 runs (3 atoms, 1,125 k-points): from 4 s (bands at 320 k-points) to 6 s (bands at 161 k-points) on 4 vCPUs (AMD EPYC), summing to 15 s.", "BoltzTraP2, band interpolation and Boltzmann transport, 2 runs (3 atoms, 3 bands): 4 s (161 irreducible k-points) and 5 s (387 irreducible k-points) on 4 vCPUs (AMD EPYC).", "Together these used 96 vCPU-seconds."]}}